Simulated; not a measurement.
{"formula": "PtS2", "space_group": "R-3m", "property": "infrared spectrum", "method": {"name": "r²SCAN+rVV10, from the harmonic vibrations at Γ and the Born charges, with the response to a field in r²SCAN", "program": "dft", "known_error": "In our tests of r²SCAN on 200 measured infrared and Raman lines of 41 crystals, half of the frequencies were within 1.6% and nine in ten within 7%, soft ones worst, but no intensity was compared with a measurement."}, "notes": ["By symmetry, the optical modes are A1g + Eg, seen in Raman spectra alone; and A2u + Eu, seen in infrared spectra alone.", "Only a few kinds of bond are examined in naming a mode's motion, so it may also stretch others.", "The lines are at their harmonic, transverse frequencies. Stability away from Γ wasn't calculated. Intensities are areas, averaged over directions and for a mole of the formula as it's written. A relative one has the largest as 100, and is null where symmetry forbids the line. Brackets give the direction of the field that is absorbed. Only the main shares of the kinetic energy are given.", "The values leave out spin–orbit coupling.", "The remaining notes are on the crystal's structure and ground state.", "The gap in r²SCAN+rVV10 is typically 20 to 30% too narrow, by our tests."], "structure": {"cell": {"a": 3.523, "c": 18.561}, "sites": [["Pt", "3a", 0, 0, 0], ["S", "6c", 0, 0, 0.4005]], "relaxed_in": "r²SCAN+rVV10", "starting_structure": "a calculated one from the Alexandria database"}, "values": {"infrared_active_lines": 2, "strongest_line_cm-1": 318, "its_intensity_km_per_mol": 313, "total_intensity_km_per_mol": 313, "highest_polar_longitudinal_frequency_cm-1": 333, "lines": [{"frequency_cm-1": 300, "symmetry": "Eg", "relative_intensity": null, "raman_active": true, "kinetic_energy": "S 100%"}, {"frequency_cm-1": 318, "symmetry": "Eu (⊥ c)", "relative_intensity": 100, "raman_active": false, "kinetic_energy": "S 75%, Pt 25%", "motion": "stretches Pt–S"}, {"frequency_cm-1": 326, "symmetry": "A2u (∥ c)", "relative_intensity": 0, "raman_active": false, "kinetic_energy": "S 75%, Pt 25%"}, {"frequency_cm-1": 344, "symmetry": "A1g", "relative_intensity": null, "raman_active": true, "kinetic_energy": "S 100%"}]}, "ground_state": {"method": "r²SCAN+rVV10", "program": "dft", "energy_above_hull_meV_per_atom": 38, "magnetic_order": "none"}, "notes_on_the_results": {"notes": ["The Born charges, as means over directions and each element's atoms, are 1.85 for Pt and −0.92 for S. A line's dipole needn't follow from the mean Born charges, since their principal values run from −0.02 to 2.78 for Pt and from −1.39 to 0.01 for S.", "The remaining notes are on the crystal's structure and ground state.", "The crystal lies 38 meV per atom above another structure of this formula, a measured one (COD 1541044) in space group P-3m1."]}, "run_times": {"this_property": ["r²SCAN+rVV10 finite-difference Γ-point phonons with their ground state (3 atoms, 256 k-points): 20 s on 4 vCPUs (AMD EPYC).", "r²SCAN DFPT permittivity and Born charges with their ground state (3 atoms, 256 k-points, further k-points of its own for the field's response): 28 s on 4 vCPUs (AMD EPYC).", "Together these used 3.2 vCPU-minutes."]}}